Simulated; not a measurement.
{"formula": "Na2MoO4", "space_group": "Fddd", "property": "band gap", "method": {"name": "HSE06, without phonons or spin–orbit coupling, but for the values that name the coupling", "program": "dft"}, "notes": ["HSE06's band edges were sought on its k-mesh, at points where the ground state's bands lie at or near their edges, and where its own levels pointed to a narrower gap. So a place that symmetry doesn't fix is usually taken from those bands, and is only rough.", "Coordinates of k are in the reciprocal axes of the conventional cell.", "The remaining notes are on the crystal's structure and ground state.", "A real form can lie above another if it is made at high pressure or temperature. DFT can also misrank two forms, as r²SCAN puts rutile above anatase, and hcp Co above bcc."], "values": {"band_gap_eV": 5.66, "gap_type": "indirect", "valence_top_at": "near k = (0, 0.27, 0)", "conduction_bottom_at": "Γ", "least_direct_gap_eV": 5.69, "least_direct_gap_at": "Γ", "band_gap_with_spin_orbit_eV": 5.66}, "measured": ["Measured on Na2MoO4 (Fd-3m): optical gap 4.57 eV (absorption edge from [F(R)hv]^2 plot, UV-Vis diffuse reflectance)."], "structure": {"origin_choice": 2, "cell": {"a": 6.388, "b": 10.332, "c": 12.662}, "sites": [["Na", "16f", 0.125, 0.444, 0.125], ["Mo", "8a", 0.125, 0.125, 0.125], ["O", "32h", 0.0322, 0.2708, 0.4524]], "relaxed_in": "r²SCAN", "starting_structure": "a calculated one from the Materials Project"}, "ground_state": {"method": "r²SCAN", "program": "dft", "energy_above_hull_meV_per_atom": 37, "band_gap_eV": 4.57, "magnetic_order": "none"}, "notes_on_the_results": {"notes": ["At their nearest, the two edges' k-points lie 0.17 Å⁻¹ apart.", "Spin–orbit coupling doesn't change the gap in r²SCAN on this structure, and so is taken not to change HSE06's.", "The remaining notes are on the crystal's structure and ground state.", "The crystal lies 37 meV per atom above another structure of this formula, a measured one (COD 2240655) in space group Fd-3m."], "on_the_method": {"known_error": "In our tests on 35 oxides of early transition metals to which it gave over 4 eV, HSE06's gap was always wider than the measured one, mostly an edge of absorption, by 1.0 eV on average."}}, "run_times": {"this_property": ["HSE06 single point with band energies (14 atoms, 3×3×3 k-mesh, bands at 6 k-points): 26 s on 16 vCPUs (AMD EPYC).", "r²SCAN+SOC single point with band energies (14 atoms, 45 k-points, with a search for the band edges over many further k-points): 10 s on 16 vCPUs (AMD EPYC).", "Together these used 9.6 vCPU-minutes.", "Of these, the runs added for a study of the band edges with spin–orbit coupling (methods run: r²SCAN+SOC) used 2.7 vCPU-minutes.", "A calculation may also rest on runs that weren't added for it."]}}